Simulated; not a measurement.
{"formula": "BiNi2ScO6", "space_group": "R3", "property": "refractive index and optical absorption", "method": {"name": "r²SCAN+U by independent particles, moved to HSE06's gap, without excitons, local fields, phonons or spin–orbit coupling", "program": "dft", "known_error": "We have no test on magnets, and in our tests on 54 other crystals with direct gaps over 1.2 eV, it missed the refractive index measured below the gap by 3% on average."}, "notes": ["In a magnet one shift for all transitions is crude, and those within an ion's own shell, which colour many such crystals, are missing. If p, d or f levels of Bi form a band edge, spin–orbit coupling mixes them, which can brighten a weak or forbidden transition, though not one that parity forbids, and can shrink the spread between polarisations.", "The onsets share the error of HSE06's gap. In our tests on 44 magnetic insulators of 3d metals, HSE06 missed the measured gap, mostly an edge of absorption, by 0.7 eV on average, and was usually too wide.", "The remaining notes are on the crystal's structure and ground state.", "In our tests on oxides of divalent Mn or Ni, the gap in r²SCAN with a U was mostly too narrow, by up to 1.8 eV.", "r²SCAN+U can choose the wrong magnetic order, or give one to a crystal that really has none."], "structure": {"cell": {"a": 5.264, "c": 14.206}, "sites": [["Bi", "3a", 0, 0, 0], ["Ni", "3a", 0, 0, 0.2038], ["Ni", "3a", 0, 0, 0.7028], ["Sc", "3a", 0, 0, 0.4963], ["O", "9b", 0.0357, 0.6751, 0.7697], ["O", "9b", 0.0375, 0.3615, 0.2703]], "relaxed_in": "r²SCAN+U (U = 2.4 eV on Ni)", "starting_structure": "a calculated one from the Alexandria database"}, "values": {"refractive_index_at_long_wavelengths": 2.24, "electronic_permittivity": 5.02, "refractive_index_at_589_nm": 2.37, "refractive_index_at_589_nm_by_polarisation": {"across c": 2.4, "along c": 2.31}, "birefringence_at_long_wavelengths": 0.069, "birefringence_at_589_nm": 0.088, "abbe_number": null, "onset_of_direct_absorption_at_1_per_μm_eV": 2.7, "onset_above_band_gap_eV": 0.29, "onset_of_direct_absorption_at_10_per_μm_eV": 3.19, "direct_absorption_at_589_nm_per_μm": 0, "efficiency_of_an_ideal_solar_cell_0.5_μm_thick_by_direct_absorption_percent": 8.4}, "ground_state": {"method": "r²SCAN+U", "program": "dft", "energy_above_hull_meV_per_atom": 7, "magnetic_order": "ferrimagnetic"}, "notes_on_the_results": {"notes": ["Every transition is moved up by 0.90 eV, which makes the least direct gap 2.52 eV, as in HSE06. The band gap in HSE06 is 2.41 eV, and without phonons nothing is absorbed between the two.", "The transition across r²SCAN+U's least direct gap, at Γ, is weak: its Kane energy 2|p|²/m is 0.40 eV, as a mean over polarisations (0.60 across c and 0.00 along c). That is summed over the 4 transitions within about 0.03 eV of the lowest. The first transition at that point whose mean Kane energy is 1 eV or more lies 0.82 eV higher.", "Some polarisation reaches 1 per μm at 2.64 eV, and at 2.84 eV all of them do, a spread of 0.20 eV. By axis, it is first reached at 2.64 eV across c and 2.84 eV along c.", "Up to 10 eV, the mean ε₂, smoothed, has 5 peaks, of which the lowest in energy and the most prominent are 2.8 at 3.3 eV, 3.9 at 3.9 eV, 4.4 at 5.4 eV and 5.0 at 8.5 eV.", "The mean index rises by 0.1576 from 656 to 486 nm, for an Abbe number of 8.7, which doesn't count, since the crystal absorbs at or near those wavelengths.", "Sunlight (AM1.5G) offers 7.3 mA/cm² above the band gap of 2.41 eV, of which a film 500 nm thick on a mirror, with no reflection at its front, absorbs 4.3 by direct transitions. With only the radiative loss of a perfect absorber with that gap, a film's efficiency would be 8.4%.", "The remaining notes are on the crystal's structure and ground state.", "Its opposed Ni moments are equal, as in an antiferromagnet, and it counts as ferrimagnetic only because no symmetry relates their sites."]}, "run_times": {"this_property": ["HSE06 single point with band energies (10 atoms, 4×4×4 k-mesh, bands at 1 k-point, spin-polarised): 40 s on 16 vCPUs (AMD EPYC).", "r²SCAN+U single point with independent-particle optics, 2 runs (10 atoms, 7×7×7 k-mesh, spin-polarised): 91 s (1 k-point for the optics, 30 empty bands) and 23 min (42 empty bands) on 4 vCPUs (AMD EPYC).", "Together these used 1.8 vCPU-hours."]}}